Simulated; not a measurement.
{"property": "hyperfine couplings of a paramagnetic defect, as ESR and ENDOR would see them", "host": "silicon", "formula": "Si", "defect": "Zn on a site of Si next to an interstitial H", "symbol": "Zn_Si–H_i", "charge": 0, "spin_S": "1/2", "method": "Every coupling is calculated by DFT, and not measured, in the plane-wave PAW program VASP 6.6.1 (a patched build), with the tensors as in Szász, Hornos, Marsman and Gali (Phys. Rev. B 88, 075202). Each is under its method's name: the screened hybrid HSE06; DD-PBE0, an unscreened hybrid with a share of 1/ε∞ = 0.089 of exact exchange (with ε∞ from HSE06 in our DFT code); the meta-GGA r²SCAN; or the GGA PBEsol. With less exact exchange a trapped carrier tends to spread further. The cell has 216 sites, on r²SCAN's lattice from our DFT code, with the Γ point alone, a cutoff of 400 eV and the PAW files H, Si_GW and Zn_GW. The starting structure and the spin came from an earlier search over sites, shapes and spins, in r²SCAN and HSE06 in our DFT code. That state was first relaxed more tightly in HSE06 in that program. HSE06 relaxed it at that spin, aiming at forces under 0.05 eV/Å. Each method was then made self-consistent at that one structure and spin, from HSE06's orbitals. To show the one k-point's error, which is probably smaller in the hybrids, PBEsol was also run on a 2×2×2 Monkhorst–Pack mesh. It leaves out the frozen core's polarisation at Si and Zn. The calculation is scalar-relativistic, with no spin–orbit coupling, and so has no g shift and no orbital term. It has no vibrations either. Nuclear spins, moments and abundances are from EasySpin's table, after Stone (IAEA INDC(NDS)-0658 and 0650). For Zn the quadrupole moment is from Stone's later table (INDC(NDS)-0833).", "lab_check": "For nuclei other than transition-metal guests' own, the method passed its check against 73 measured couplings of 45 centres: HSE06's median error in a coupling's size was 7%, with 65 within 30%. DD-PBE0's was 7%, r²SCAN's 10% and PBEsol's 19%. HSE06's median error in 16 measured quadrupole couplings' sizes was 8%, and 58 of 71 centres had the point group of their source's model. Signs weren't checked, and many of the measured values were read from abstracts or from others' tables. Another 8 measured centres have no finished calculation.", "known_error": "In tests in HSE06 on a few centres, the largest coupling of the atom with the most spin changed by up to 7% in a cell twice as large (5 centres, in SiC, AlN, Si₃N₄ and HfO₂), by up to 3% with a higher cutoff and finer grids (9 centres), and by under 1% when relaxed further (10). In the first two of those tests, weaker couplings changed by up to 11% and 6%. All of those were at the Γ point. For five more centres in smaller cells of InGaZnO₄, In₂O₃ and ZnO, three of them at a mean-value point, the higher cutoff and finer grids changed none by over 4%. In narrower gaps the spin reaches further, and the errors are larger: for Se⁺ in Si, in PBEsol, 512 sites on a mesh changed the nearest Si's coupling by about 20%, and a weaker one by over a factor of two. Each PAW file was tested on a few small radicals or free ions, against all-electron X2C in PySCF in the same functional, with the coupling's operator by our own code. Each isotope below has VASP's error in a for the worst test with s-like spin, and for the worst with pure p or d spin, whose a comes from polarisation alone, where there was such a test. Those errors are percentages of the all-electron HSE06 value, and a positive one lies on the side away from zero. With p or d spin, much of r²SCAN's and PBEsol's difference from HSE06 in a is this error in the core's treatment, so b and the atoms' spins compare the functionals more fairly. The field gradients weren't tested in that way. Quadrupole couplings of B, Zn, Ga, Ge and In may be somewhat off. Searching 61 defects again, with three times the random moves, found a lower state at 7 of their 183 stable charges (4%).", "definitions": "Couplings are for H = S·A·I, with the state's whole spin S, and include the sign of the isotope's magnetic moment. The isotropic part a is the contact term. The axial part b is half of the dipolar principal value of largest size, so an axial tensor has a + 2b along its axis and a − b across it. At g = 2, 28.0 MHz splits a line by 1 mT. Vzz is the electric field gradient's principal value of largest size, and η is |Vxx − Vyy|/|Vzz|. In the methods other than HSE06, b and Vzz are from the principal values whose axes lie nearest to HSE06's. An atom's spin is the net spin, in electrons, of all the space that is nearer to it than to any other atom, so a vacancy's is shared among its neighbours. The parts by angular momentum are those within its PAW sphere, which misses much of a diffuse orbital and can take in some of a neighbour's. Places are in Å from the defect's middle. They and the axes are in the Cartesian frame of the primitive cell below. A small v is a vacancy.", "notes": ["In HSE06 14% of the net spin lies on the half of the cell's atoms that are furthest from the defect and from its main spins, so its couplings probably depend on the cell's size.", "In PBEsol on the mesh a level is partly filled, or a filled one lies above an empty one, so there the state isn't a gapped ground state at this spin.", "The energy changes little in HSE06 as the spin is shared otherwise among its atoms, so a real centre may share it otherwise, or show an average."], "structure_in_HSE06": {"in_words": "One H lies between the sites, with 1 Si at 1.50 Å and 1 Zn at 1.74 Å. One Zn lies 0.46 Å from a 4-fold site of Si, with 1 H at 1.74 Å and 3 Si at 2.32 to 2.48 Å. Those two atoms are 1.74 Å apart.", "atoms_as_element_x_y_z_spin": ["H -0.70 -0.36 -0.36 0.02", "Zn 0.70 0.36 0.36 0.11", "Si -1.22 -1.36 -1.36 0.01", "Si 1.76 1.63 -1.27 0.04", "Si 1.76 -1.27 1.63 0.04", "Si -1.05 1.61 1.61 0.26", "Si -2.44 0.16 -2.65 0.00", "Si -2.44 -2.65 0.16 0.00"]}, "spin_on_all_atoms_by_element": {"HSE06": {"H": 0.03, "Si": 0.87, "Zn": 0.11}, "DD-PBE0": {"H": 0.02, "Si": 0.89, "Zn": 0.09}, "r²SCAN": {"H": 0.02, "Si": 0.89, "Zn": 0.09}, "PBEsol": {"H": 0.01, "Si": 0.91, "Zn": 0.07}, "PBEsol on the mesh": {"H": 0.02, "Si": 0.91, "Zn": 0.08}}, "isotopes": {"⁶⁷Zn": {"I": "5/2", "γ/2π_MHz/T": 2.669, "Q_barn": 0.122, "natural_abundance_percent": 4.1, "tests_on_radicals": {"with s-like spin": {"all_electron_a_in_HSE06_MHz": 577, "VASP's_error_percent": {"HSE06": -2, "r²SCAN": -1, "PBEsol": 0}}, "VASP's_error_in_b_in_HSE06_percent": 3}}, "¹H": {"I": "1/2", "γ/2π_MHz/T": 42.577, "natural_abundance_percent": 99.9885, "tests_on_radicals": {"with s-like spin": {"all_electron_a_in_HSE06_MHz": 1440, "VASP's_error_percent": {"HSE06": 0, "r²SCAN": 1, "PBEsol": 0}}}}, "²⁹Si": {"I": "1/2", "γ/2π_MHz/T": -8.465, "natural_abundance_percent": 4.6832, "tests_on_radicals": {"with s-like spin": {"all_electron_a_in_HSE06_MHz": -416, "VASP's_error_percent": {"HSE06": 1, "r²SCAN": -5, "PBEsol": 2}}, "with pure p spin": {"all_electron_a_in_HSE06_MHz": -145, "VASP's_error_percent": {"HSE06": 3, "r²SCAN": -15, "PBEsol": 8}}, "VASP's_error_in_b_in_HSE06_percent": -1}}}, "about_the_shells": "No symmetry was imposed on the runs. The approximate point group has those of the crystal's operations that keep the nearby atoms within 0.07 Å (0.2 Å in a flexible network, if its bonds match), and the main spins and their couplings within 15%, in HSE06 or on a mesh if one was run. Spins and tensors are averaged over it, since the supercell and its k-point often have less symmetry than the defect. Where they split like nuclei by more than that, the group found is too low. A shell is the nuclei of one element that lie about as far from the defect's middle and whose principal values match within about 5% of the largest, by symmetry or by chance. Its values are their mean, and its place, neighbours and axis are those of one of them. Only the defect's own atoms, those with the most spin and the most strongly coupled are given, and none that lies nearly as close to the defect's image in the next cell. The values are for one frozen structure, whose spin can be gathered on fewer atoms than ESR finds. A real centre that hops or tunnels between like distortions shows their average, and one on another of the host's sites may differ.", "approximate_point_group": "Cs", "shells": [{"nucleus": "⁶⁷Zn", "count": 1, "role": "the defect's own", "place_Å": "0.70 0.36 0.36", "from_the_nearest_atom_with_the_most_spin_Å": 2.48, "neighbours": "1 H at 1.74 Å and 3 Si at 2.32 to 2.48 Å", "spin_on_each_atom": {"HSE06": 0.11, "DD-PBE0": 0.091, "r²SCAN": 0.089, "PBEsol": 0.072, "PBEsol on the mesh": 0.08}, "spin_in_its_sphere_in_HSE06": {"s": -0.003, "p": 0.06, "d": 0.008}, "isotropic_a_MHz": {"HSE06": -23.7, "DD-PBE0": -14.9, "r²SCAN": -14.8, "PBEsol": -5.01, "PBEsol on the mesh": -6.16}, "axial_b_MHz": {"HSE06": 10.7, "DD-PBE0": 8.82, "r²SCAN": 8.73, "PBEsol": 6.78, "PBEsol on the mesh": 5.24}, "principal_values_in_HSE06_MHz": [-35.6, -33.3, -2.25], "axis_of_b_in_HSE06": "0.77 -0.45 -0.45", "quadrupole_coupling_eQVzz/h_MHz": {"HSE06": -36.9, "DD-PBE0": -34.3, "r²SCAN": -34.5, "PBEsol": -31.6, "PBEsol on the mesh": -27.4}, "η_in_HSE06": 0.68}, {"nucleus": "¹H", "count": 1, "role": "the defect's own", "place_Å": "-0.70 -0.36 -0.36", "from_the_nearest_atom_with_the_most_spin_Å": 2.81, "neighbours": "1 Si at 1.50 Å and 1 Zn at 1.74 Å", "spin_on_each_atom": {"HSE06": 0.025, "DD-PBE0": 0.02, "r²SCAN": 0.019, "PBEsol": 0.015, "PBEsol on the mesh": 0.016}, "spin_in_its_sphere_in_HSE06": {"p": 0.001}, "isotropic_a_MHz": {"HSE06": -1.96, "DD-PBE0": -1.5, "r²SCAN": -1.53, "PBEsol": -1.02, "PBEsol on the mesh": -1.03}, "axial_b_MHz": {"HSE06": 2.66, "DD-PBE0": 2.06, "r²SCAN": 2.01, "PBEsol": 1.54, "PBEsol on the mesh": 1.31}, "principal_values_in_HSE06_MHz": [-5.53, -3.7, 3.36], "axis_of_b_in_HSE06": "0.04 0.71 0.71"}, {"nucleus": "²⁹Si", "count": 1, "role": "the one with the most spin in HSE06", "place_Å": "-1.05 1.61 1.61", "neighbours": "3 Si at 2.33 to 2.34 Å and 1 Zn at 2.48 Å", "spin_on_each_atom": {"HSE06": 0.256, "DD-PBE0": 0.198, "r²SCAN": 0.197, "PBEsol": 0.144, "PBEsol on the mesh": 0.13}, "spin_in_its_sphere_in_HSE06": {"s": 0.01, "p": 0.108, "d": 0.002}, "isotropic_a_MHz": {"HSE06": -72.8, "DD-PBE0": -53.7, "r²SCAN": -67.1, "PBEsol": -43.3, "PBEsol on the mesh": -37.3}, "axial_b_MHz": {"HSE06": -35.4, "DD-PBE0": -27.4, "r²SCAN": -27.1, "PBEsol": -19.7, "PBEsol on the mesh": -17.1}, "principal_values_in_HSE06_MHz": [-144, -37.5, -37.5], "axis_of_b_in_HSE06": "0.60 -0.57 -0.57"}, {"nucleus": "²⁹Si", "count": 1, "place_Å": "-1.00 4.26 4.26", "from_the_nearest_atom_with_the_most_spin_Å": 3.75, "neighbours": "4 Si at 2.35 to 2.36 Å", "spin_on_each_atom": {"HSE06": 0.034, "DD-PBE0": 0.031, "r²SCAN": 0.031, "PBEsol": 0.026, "PBEsol on the mesh": 0.023}, "spin_in_its_sphere_in_HSE06": {"s": 0.002, "p": 0.015, "d": 0.001}, "isotropic_a_MHz": {"HSE06": -12.2, "DD-PBE0": -9.6, "r²SCAN": -13.6, "PBEsol": -8.5, "PBEsol on the mesh": -8.01}, "axial_b_MHz": {"HSE06": -5.19, "DD-PBE0": -4.6, "r²SCAN": -4.6, "PBEsol": -3.82, "PBEsol on the mesh": -3.17}, "principal_values_in_HSE06_MHz": [-22.6, -7.26, -6.82], "axis_of_b_in_HSE06": "-0.55 0.59 0.59"}, {"nucleus": "²⁹Si", "count": 2, "place_Å": "-3.73 4.24 1.51", "from_the_nearest_atom_with_the_most_spin_Å": 3.76, "neighbours": "4 Si at 2.36 to 2.37 Å", "spin_on_each_atom": {"HSE06": 0.031, "DD-PBE0": 0.029, "r²SCAN": 0.028, "PBEsol": 0.024, "PBEsol on the mesh": 0.022}, "spin_in_its_sphere_in_HSE06": {"s": 0.002, "p": 0.014, "d": 0.001}, "isotropic_a_MHz": {"HSE06": -11.3, "DD-PBE0": -8.95, "r²SCAN": -13.0, "PBEsol": -8.13, "PBEsol on the mesh": -7.31}, "axial_b_MHz": {"HSE06": -4.76, "DD-PBE0": -4.27, "r²SCAN": -4.26, "PBEsol": -3.56, "PBEsol on the mesh": -2.96}, "principal_values_in_HSE06_MHz": [-20.8, -6.73, -6.29], "axis_of_b_in_HSE06": "0.61 -0.60 -0.51"}, {"nucleus": "²⁹Si", "count": 2, "place_Å": "1.76 1.63 -1.27", "from_the_nearest_atom_with_the_most_spin_Å": 4.02, "neighbours": "1 Zn at 2.32 Å and 3 Si at 2.32 to 2.35 Å", "spin_on_each_atom": {"HSE06": 0.042, "DD-PBE0": 0.037, "r²SCAN": 0.035, "PBEsol": 0.031, "PBEsol on the mesh": 0.045}, "spin_in_its_sphere_in_HSE06": {"s": 0.001, "p": 0.017, "d": 0.002}, "isotropic_a_MHz": {"PBEsol": -4.53, "PBEsol on the mesh": -8.39}, "axial_b_MHz": {"HSE06": -5.82, "DD-PBE0": -5.09, "r²SCAN": -4.95, "PBEsol": -4.12, "PBEsol on the mesh": -5.32}, "principal_values_in_HSE06_MHz": [-18.8, -1.74, -0.9], "axis_of_b_in_HSE06": "0.71 0.25 -0.66"}, {"nucleus": "²⁹Si", "count": 2, "place_Å": "3.08 -2.57 0.19", "from_the_nearest_atom_with_the_most_spin_Å": 6.04, "neighbours": "4 Si at 2.35 to 2.36 Å", "spin_on_each_atom": {"HSE06": 0.029, "DD-PBE0": 0.027, "r²SCAN": 0.027, "PBEsol": 0.024, "PBEsol on the mesh": 0.022}, "spin_in_its_sphere_in_HSE06": {"s": 0.001, "p": 0.012, "d": 0.001}, "isotropic_a_MHz": {"HSE06": -7.75, "DD-PBE0": -6.16, "r²SCAN": -9.86, "PBEsol": -5.96, "PBEsol on the mesh": -5.51}, "axial_b_MHz": {"HSE06": -4.2, "DD-PBE0": -3.98, "r²SCAN": -4.0, "PBEsol": -3.51, "PBEsol on the mesh": -2.63}, "principal_values_in_HSE06_MHz": [-16.2, -3.74, -3.35], "axis_of_b_in_HSE06": "0.64 -0.60 -0.48"}, {"nucleus": "²⁹Si", "count": 2, "place_Å": "-2.36 2.88 0.14", "from_the_nearest_atom_with_the_most_spin_Å": 2.34, "neighbours": "4 Si at 2.34 to 2.37 Å", "spin_on_each_atom": {"HSE06": 0.021, "DD-PBE0": 0.02, "r²SCAN": 0.017, "PBEsol": 0.019, "PBEsol on the mesh": 0.018}, "spin_in_its_sphere_in_HSE06": {"p": 0.006, "d": 0.003}, "isotropic_a_MHz": {"HSE06": 4.14, "DD-PBE0": 2.99, "r²SCAN": 0.49, "PBEsol": 1.39, "PBEsol on the mesh": -0.08}, "axial_b_MHz": {"HSE06": -2.78, "DD-PBE0": -2.6, "r²SCAN": -2.49, "PBEsol": -2.31, "PBEsol on the mesh": -1.88}, "principal_values_in_HSE06_MHz": [7.45, 6.38, -1.41], "axis_of_b_in_HSE06": "0.74 -0.67 -0.01"}], "agreement_between_methods": {"about": "Each is against HSE06. The overlap is 1 − Σ|s − s′|/Σ(|s| + |s′|) over all atoms, and is 1 where their spins are the same. The counts and the mean are over the shells above that have a principal value of 5 MHz or more in HSE06, and the mean is of the changes' sizes, in the principal value whose axis lies nearest to that of HSE06's largest.", "DD-PBE0": {"overlap_of_the_atoms'_spins": 0.89, "shells_with_the_same_sign_of_a": "8 of 8", "same_strongest_shell": true, "mean_change_in_the_largest_principal_value_percent": 20}, "r²SCAN": {"overlap_of_the_atoms'_spins": 0.88, "shells_with_the_same_sign_of_a": "8 of 8", "same_strongest_shell": true, "mean_change_in_the_largest_principal_value_percent": 18}, "PBEsol": {"overlap_of_the_atoms'_spins": 0.78, "shells_with_the_same_sign_of_a": "8 of 8", "same_strongest_shell": true, "mean_change_in_the_largest_principal_value_percent": 38}}, "host_crystal": {"space_group": "Fd-3m", "primitive_cell_Å": ["0.0000 2.7221 -2.7221", "-2.7221 -2.7221 0.0000", "0.0000 2.7221 2.7221"], "supercell_matrix": [[-3, -6, -3], [-3, 0, 3], [-3, 0, -3]], "nearest_image_Å": 16.3}, "run_times": ["a rough start in PBEsol or PBEsol+U, an HSE06 relaxation, and the couplings in HSE06 and then in the three other methods, and in PBEsol on a mesh, in VASP (217 atoms): 8,540 s on 32 vCPUs (AMD EPYC)."]}